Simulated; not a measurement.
{"formula": "CaAuSn", "space_group": "Pnma", "property": "plasma frequency and Fermi velocity", "method": {"name": "r²SCAN", "program": "The DFT code and BoltzTraP2 26.3.1", "known_error": "In our tests on 28 metals, its plasma frequencies missed the measured ones by 13% in the median and were mostly too high, most of all in the magnets Fe and FeSn, at 1.7 and 2.6 times the measured."}, "notes": ["BoltzTraP2 interpolated the bands from 2793 irreducible k-points. The sums over the Fermi surface are at 300 K, without spin–orbit coupling. The plasma frequency is Drude's, unscreened. All electrons are taken to have one mean free path λ, which isn't calculated. Correlations that make electrons heavier are left out."], "structure": {"cell": {"a": 37.133, "b": 4.734, "c": 8.18}, "sites": [["Ca", "4c", 0.0009, 0.25, 0.2164], ["Ca", "4c", 0.0999, 0.25, 0.2911], ["Ca", "4c", 0.1992, 0.25, 0.2098], ["Ca", "4c", 0.2987, 0.25, 0.2883], ["Ca", "4c", 0.3999, 0.25, 0.2079], ["Au", "4c", 0.0552, 0.25, 0.9149], ["Au", "4c", 0.1448, 0.25, 0.9133], ["Au", "4c", 0.2408, 0.25, 0.5843], ["Au", "4c", 0.3398, 0.25, 0.913], ["Au", "4c", 0.4599, 0.25, 0.9139], ["Sn", "4c", 0.041, 0.25, 0.5864], ["Sn", "4c", 0.1598, 0.25, 0.5852], ["Sn", "4c", 0.2605, 0.25, 0.9117], ["Sn", "4c", 0.3602, 0.25, 0.5843], ["Sn", "4c", 0.4403, 0.25, 0.5848]], "relaxed_in": "r²SCAN", "starting_structure": "a measured one from the Crystallography Open Database"}, "values": {"plasma_frequency_eV": 3.04, "rms_fermi_velocity_1e5_m_per_s": 5.42, "resistivity_times_mean_free_path_1e-16_ohm_m2": 31.6, "lowest_plasma_frequency_eV": 2.31, "highest_plasma_frequency_eV": 3.81, "resistivity_times_mean_free_path_along_best_axis_1e-16_ohm_m2": 20.3, "resistivity_times_mean_free_path_along_worst_axis_1e-16_ohm_m2": 46.2}, "ground_state": {"method": "r²SCAN", "program": "dft", "energy_above_hull_meV_per_atom": 0, "magnetic_order": "none"}, "notes_on_the_results": {"notes": ["The plasma frequency is 3.81 eV along b, 2.80 along c and 2.31 along a, with a root mean square of 3.04. On their own k-mesh, these sums have 0.29 states per eV and atom at the Fermi level.", "The resistivity times λ is 20.3 × 10⁻¹⁶ Ω m² along b, 41.7 along c and 46.2 along a, with a harmonic mean of 31.6."]}, "run_times": {"this_property": ["r²SCAN single point with band energies, 35 runs (60 atoms, 40 k-points): from 89 s (bands at 20 k-points) to 19 min (bands at 274 k-points) on 16 vCPUs, summing to 6.0 h.", "BoltzTraP2, band interpolation and Boltzmann transport, 7 runs (60 atoms): from 3 s (25 bands, 20 irreducible k-points) to 47 s (26 bands, 2,793 irreducible k-points) on 4 vCPUs (Intel Xeon), summing to 79 s.", "Together these used 96 vCPU-hours."]}}